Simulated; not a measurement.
{"formula": "Ca2Ni12Cu5", "space_group": "R-3m", "property": "orbital make-up of the electronic states", "method": {"name": "r²SCAN, with Löwdin's projections of the states", "program": "our DFT code", "known_error": "In our tests on 61 crystals, our DFT code and VASP agreed within 0.05 eV on a centre and 1 point on a share nine times in ten, but another choice of orbitals often changes a share by 10 to 60% of itself, and typically moves a centre by 0.1 eV, or by 0.3 for an early metal's d and 0.7 for a metal's p."}, "notes": ["Our DFT code projects the states on free atoms' orbitals, made orthogonal by Löwdin's method, and our own script averages over energy, so counts and shares are approximate.", "A shell's centre is the mean energy of the middle 80% of its filled states, over all its element's atoms, and its marks are the means around their 10% and 90% points. Its count includes its share of the bonds, so a formally empty shell has one too.", "Energies are from the Fermi level, and states are counted down to −12 eV. A shell may have gaps between its marks, so its centre is a mean and needn't be a level. Weight in a distant band can pull a mark far out, and the centre too.", "Densities of states are of both spins, and are converged to about 5%, except beside narrow peaks and in dips. Those at the Fermi level are averaged over about 0.1 eV, so beside a steep edge they take in its tail.", "The rest of the states lies in shells that aren't named, such as most elements' outer s, or in no orbital, as between the atoms. Most metals' empty p shells aren't projected on, so their neighbours' counts and shares take in part of that weight.", "The empty d shell of Ca is projected on for the shares, and not for the counts.", "The d shell of Ca is wide enough to take in part of the neighbours' states, so its weight at the Fermi level can be too high.", "The remaining notes are on the crystal's structure and ground state.", "r²SCAN can give a metal moments that are too large, or that the real one lacks, and can choose the wrong order."], "structure": {"cell": {"a": 8.307, "c": 12.022}, "sites": [["Ca", "6c", 0, 0, 0.343], ["Ni", "18f", 0.2919, 0, 0], ["Ni", "18h", 0.1651, 0.8349, 0.489], ["Cu", "6c", 0, 0, 0.0979], ["Cu", "9d", 0.5, 0, 0.5]], "relaxed_in": "r²SCAN", "starting_structure": "a calculated one from the Alexandria database"}, "values": {"filled_shells": {"Ni 3d": {"electrons_per_atom": 8.9, "centre_eV": -1.86, "lower_mark_eV": -3.6, "upper_mark_eV": -0.6}, "Cu 3d": {"electrons_per_atom": 9.8, "centre_eV": -3.16, "lower_mark_eV": -4.5, "upper_mark_eV": -1.5}}, "states_at_the_fermi_level_per_eV_per_atom": 1.14, "mean_states_per_eV_per_atom_in_ranges_from_the_fermi_level": {"−1.5 to 0 eV": 1.84, "−0.3 to 0 eV": 0.96, "0 to 0.3 eV": 0.93, "0 to 1.5 eV": 0.49}, "shares_at_the_fermi_level_percent": {"Ni 3d": 84, "Cu 3d": 5, "Ca 3d": 1, "the rest": 10}, "states_at_the_fermi_level_per_eV_per_atom_of_its_element": {"Ca 3d": 0.14, "Ni 3d": 1.51, "Cu 3d": 0.22}}, "ground_state": {"method": "r²SCAN", "program": "our DFT code", "energy_above_hull_meV_per_atom": 59, "magnetic_order": "ferromagnetic"}, "notes_on_the_results": {"notes": ["Within 1.5 eV of the Fermi level the density of states, per eV and atom and averaged over about 0.1 eV, is highest (2.65) at −1.15 eV. Within 1.5 eV of the Fermi level it is lowest (0.34) at +1.05 eV."]}, "run_times": {"this_property": ["Our DFT code, r²SCAN single point with density of states, 2 runs (19 atoms, 6×6×6 k-mesh, 11×11×11 k-mesh for the density of states, spin-polarised): 3.6 to 4.2 min each on 16 vCPUs (Intel Xeon).", "Of these, the runs added for the analysis of the shells (methods run: r²SCAN) used 67 vCPU-minutes.", "Of these, the runs added for the analysis of the Fermi level (methods run: r²SCAN) used 58 vCPU-minutes.", "A calculation may also rest on runs that weren't added for it."]}}